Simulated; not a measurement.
{"formula": "Ta3N5", "space_group": "Cmcm", "property": "point defect", "of": {"defect": "C on N's site", "site": ["N", "8f", 0, 0.047, 0.1188]}, "method": {"name": "HSE06 supercell at one k-point, with the atoms relaxed from where r²SCAN left them after a search in PBEsol, and corrected for its size, with r²SCAN's changes of energy in a larger supercell of 160 atoms", "program": "VASP 6.6.1, with our DFT code for the band gap and the permittivities, and pydefect 0.10.1 for the correction", "known_error": "Only two deep acceptors' levels were checked, which were 0.06 and 0.13 eV deeper than measured; those tests had no larger supercell and no relaxation in the hybrid."}, "notes": ["The remaining notes are on the crystal's structure and ground state.", "The gap in r²SCAN is typically 20 to 30% too narrow, by our tests."], "caution": "Some of these results are doubtful; see the notes after them.", "values": {"host_band_gap_eV": 2.24, "stable_charges": null, "transition_levels": [{"charges": "+3/-1", "above_valence_band_eV": null, "below_conduction_band_eV": null}]}, "structure": {"cell": {"a": 3.873, "b": 10.26, "c": 10.296}, "sites": [["Ta", "4c", 0, 0.1968, 0.25], ["Ta", "8f", 0, 0.1334, 0.56], ["N", "4c", 0, 0.7631, 0.25], ["N", "8f", 0, 0.047, 0.1188], ["N", "8f", 0, 0.3079, 0.0741]], "relaxed_in": "r²SCAN", "starting_structure": "a measured one from the Crystallography Open Database"}, "ground_state": {"method": "r²SCAN", "program": "our DFT code", "energy_above_hull_meV_per_atom": 0, "magnetic_order": "none"}, "notes_on_the_results": {"notes": ["Charges from +3 to −1 were calculated, in a supercell of 80 atoms whose images lie 10.3 Å apart. There, at one mean-value k-point, away from Γ, VASP relaxed 78 defect structures with PBEsol, and then, with r²SCAN, the best at each charge that the defect held. A relaxation stops, often at its first step in the second functional, once it is predicted to gain under 4 meV more in the first or 8 meV in the second, and that gain is counted. One that runs out of steps may have up to 50 meV left. The size correction (after Kumagai and Oba) uses a static permittivity of 33 to 56 by axis. Each of three sites of N had its own search through the charges. The numbers here are for the site N2, on which the defect costs least in r²SCAN, to within 0.05 eV, at a charge of +3.", "VASP then relaxed the perfect cell and five of the defect's structures in HSE06, on the same lattice. The perfect cell's atoms moved by up to 0.01 Å, which gained 0.02 eV, and the defect's structures were given the same moves beforehand. The valence-band top is the perfect cell's highest level, moved by r²SCAN's step from its k-point to the true top, and the gap of 2.2 eV is HSE06's by our DFT code. These values leave out spin–orbit coupling, which hardly changes the ground state's gap.", "With r²SCAN, VASP also relaxed the states that are stable or nearly so in a larger supercell, of 160 atoms whose images lie 12.9 Å apart, and corrected them likewise. That changed their energies by −0.40 eV at +3, −0.03 eV at +2, +0.03 eV at +1 and 0.00 eV at −1. HSE06 wasn't run in that cell, and its energies at those charges are given the same changes.", "As the Fermi level rises through the gap, the defect's charge seems to go from +3 to −1. (+3/−1) isn't settled: at a charge of 0, the search for a trapped electron found only one that has at most a quarter of its orbital on any one atom, and whose depth this method can't give. The charge of −1 may not be stable at all, since the state at a charge of 0 may lie lower.", "Counting from the valence-band top, the study from r²SCAN's energies, in the same gap, has (+3/−1) unsettled at 1.39 eV. Not all of that study's levels are settled.", "At a charge of −1, it has 3 Ta at 1.96 to 2.03 Å, where N had 3 Ta at 1.95 to 2.05 Å. At a charge of +3, it has 1 N at 1.31 Å and 1 Ta at 2.11 Å, where N had 3 Ta at 1.95 to 2.05 Å, and lies 0.7 Å off the site, and one N atom has moved 0.8 Å towards the defect's site.", "The defect's own relaxation in HSE06 gained 0.04 eV at +3, 0.03 eV at +2, 0.01 eV at +1 and 0.00 eV at −1.", "The levels on the other sites are only for information, and are from r²SCAN's energies in the first supercell, counted from HSE06's valence-band top. On N1 it costs 0.15 eV more in mid-gap, and has (+3/−1) at 0.88 eV. On N3 it costs 0.36 eV more in mid-gap, and has (+3/−1) unsettled at 1.12 eV. So a lower state on another site may have been missed.", "These further numbers aren't settled. A state at a charge of 0 isn't counted, since a carrier is held only weakly or loosely, and a distortion that wasn't calculated might trap it. If it is counted, then by HSE06's own states, at +3, +2, +1, 0 and −1, (+3/−1) lies 0.73 eV below the conduction-band bottom, the metastable (+1/0) lies 0.29 eV below the conduction-band bottom and the uncounted state at a charge of 0 misses being stable by 0.77 eV.", "No charge more positive than +3 was calculated, though it may reach one, so a level may be missing. Only the nearest neighbours are listed, so longer bonds may be left out. An element's sites are numbered in the order in which the structure lists them."]}, "run_times": {"this_property": ["Our DFT code, r²SCAN single point (16 atoms, 48 k-points): 7 s on 4 vCPUs (AMD EPYC).", "Our DFT code, HSE06 single point with band energies (16 atoms, 81 k-points, bands at 10 k-points): 2.4 min on 16 vCPUs (AMD EPYC).", "Our DFT code, r²SCAN single point with band energies (16 atoms, 96 k-points, bands at 4 k-points): 10 s on 4 vCPUs (AMD EPYC).", "Our DFT code, r²SCAN DFPT Γ-point phonons, permittivity and Born charges with their ground state (16 atoms, 80 k-points, further k-points of its own for the field's response): 58 s on 16 vCPUs (Intel Xeon).", "pydefect, finite-size charge corrections, 100 runs: 2 to 5 s each on 4 vCPUs, summing to 3.9 min.", "Its runs, timed or not, include those on the perfect crystal, and the semilocal search for the defect's structures."]}}